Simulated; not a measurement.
{"formula": "Zn3O(SO4)2", "space_group": "P2_1/m", "property": "point defect", "of": {"defect": "interstitial H"}, "method": {"name": "r²SCAN supercell at one k-point, searched from several starting structures in PBEsol, corrected for its size, and set against HSE06's band edges", "program": "VASP 6.6.1, with our DFT code for the band edges and the permittivity, and pydefect 0.10.1 for the correction", "known_error": "Hydrogen's levels were 0.07 eV from measured ones on average in eight semiconductors, though in wide gaps it came out deep where a shallow state is also seen; formation energies were 0.5 eV off for Schottky and Frenkel pairs, nearly all in halides, and a like calculation of neutral oxygen vacancies was 0.8 eV off."}, "notes": ["Charges from +1 to −1 were calculated, in a supercell of 84 atoms whose images lie 9.9 Å apart. There, at one mean-value k-point, away from Γ, VASP relaxed twelve defect structures with PBEsol, and then, with r²SCAN, the best at each charge that the defect held. A relaxation stops, often at its first step in the second functional, once it is predicted to gain under 4 meV more in the first or 8 meV in the second, and that gain is counted. One that runs out of steps may have up to 50 meV left. The size correction (after Kumagai and Oba) uses a static permittivity of 7.2 to 14.0 by axis.", "Only its likeliest places were calculated, so a lower one may have been missed. Only the nearest neighbours are listed, so longer bonds may be left out. HSE06 often makes so wide a gap too narrow, by a few tenths of an eV or, in the widest, by over 2 eV, so levels may lie further from one edge or both than is given, and one just inside the true gap may be missed. The edges' error also passes into the formation energies of charged states, and of those with a shallow or localised carrier.", "The remaining notes are on the crystal's structure and ground state.", "The gap in r²SCAN is typically 20 to 30% too narrow, by our tests."], "caution": "Some of these results are doubtful; see the notes after them.", "values": {"host_band_gap_eV": 5.62, "stable_charges": [1, -1], "transition_levels": [{"charges": "+1/-1", "above_valence_band_eV": 3.87, "below_conduction_band_eV": 1.75}], "formation_energy_with_fermi_level_at_valence_band_top_eV": {"+1": -1.75, "-1": 5.98}, "formation_energy_with_fermi_level_in_mid_gap_eV": 1.06, "growth_for_these_energies": {"favours_the_defect": "most", "chemical_potentials_from_elements_at_0_K_eV": {"H": -0.83}, "in_equilibrium_with": ["the phases into which the crystal would decompose, in its place", "solid ZnO from the Materials Project", "solid ZnSO₄ (structure by analogy)", "solid ZnS from the Materials Project", "solid Zn₃(SO₄)₂(OH)₂ (structure by analogy)"]}}, "structure": {"cell": {"a": 7.397, "b": 6.651, "c": 7.934, "beta": 117.83}, "sites": [["Zn", "2a", 0, 0, 0], ["Zn", "2e", 0.1662, 0.25, 0.7778], ["Zn", "2e", 0.3743, 0.25, 0.2572], ["S", "2e", 0.5556, 0.25, 0.7143], ["S", "2e", 0.8489, 0.25, 0.3], ["O", "2e", 0.1301, 0.25, 0.008], ["O", "2e", 0.3983, 0.25, 0.5135], ["O", "2e", 0.4529, 0.25, 0.8351], ["O", "2e", 0.6333, 0.25, 0.2556], ["O", "2e", 0.9775, 0.25, 0.506], ["O", "4f", 0.1085, 0.5698, 0.7869], ["O", "4f", 0.3108, 0.5703, 0.2422]], "relaxed_in": "r²SCAN", "starting_structure": "a measured one from the Crystallography Open Database"}, "ground_state": {"method": "r²SCAN", "program": "our DFT code", "energy_above_hull_meV_per_atom": 6, "magnetic_order": "none"}, "notes_on_the_results": {"notes": ["Aligned by the mean electrostatic potential, HSE06's valence-band top lies 0.96 eV below r²SCAN's, and its conduction-band bottom 0.51 eV above r²SCAN's, whose gap is 4.15 eV with the supercell's settings. Unless it is said below, a deep level stays put while those edges move, so its depth changes by that edge's shift.", "The level (+1/−1) takes more than one electron at once (negative U), and there the charge 0 lies 1.06 eV higher with its electron self-trapped (and its self-interaction taken out).", "At a charge of +1, it has 1 O at 1.09 Å. At a charge of −1, it has 2 Zn at 1.70 to 1.73 Å, and one O atom has moved 0.9 Å away from it.", "These energies put the crystal 6 meV per atom above its competing phases of other formulas, which is within the functional's error, so it is taken as level with them, which narrows the chemical potentials' range or fixes them. From H₂ gas at 1000 K and 1 bar, whatever else that would form, H⁺ costs −1.87 eV with the Fermi level at the valence-band top.", "These further numbers aren't settled. The distortion that traps the electron costs 2.10 eV, so that its light would peak at 2.82 eV.", "With the Fermi level at the valence-band top, the formation energy is 3.17 eV at a charge of 0. By these runs that charge is never stable.", "H₂ and O₂ are taken as no richer than at 1000 K and 1 bar, and all else is at 0 K. Steam and hydrogen's other gaseous compounds are counted only as solids at 0 K, so in a crystal that hydrogen reduces easily the true formation energy is higher. With the Fermi level less than 1.75 eV above the valence-band top its energy is below zero, so it would form until it had pushed the Fermi level back."]}, "run_times": {"this_property": ["Our DFT code, r²SCAN single point (28 atoms, 36 k-points): 11 s on 4 vCPUs (AMD EPYC).", "Our DFT code, HSE06 single point (28 atoms, 20 k-points): 59 s on 16 vCPUs (AMD EPYC).", "Our DFT code, r²SCAN single point with band energies (28 atoms, 64 k-points, bands at 4 k-points): 9 s on 16 vCPUs (AMD EPYC).", "Our DFT code, r²SCAN DFPT Γ-point phonons, permittivity and Born charges with their ground state (28 atoms, 36 k-points, further k-points of its own for the field's response): 91 s on 16 vCPUs (AMD EPYC).", "pydefect, finite-size charge corrections, 18 runs: 2 to 4 s each on 4 vCPUs (AMD EPYC), summing to 47 s.", "Its runs, timed or not, include those on the perfect crystal, and any on an element, but not those behind its hull of competing phases."]}}